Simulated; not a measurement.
{"formula": "CsGdBeTe3", "space_group": "Cmcm", "property": "altermagnetism and spin splitting", "method": {"name": "r²SCAN+rVV10", "program": "dft", "known_error": "Its classing of a given order agreed with a second analysis for all 137 antiferromagnets in our tests, so it is as sure as the calculated order and structure."}, "notes": ["The values leave out spin–orbit coupling.", "The remaining notes are on the crystal's structure and ground state.", "The gap in r²SCAN+rVV10 is typically 20 to 30% too narrow, by our tests.", "With spin–orbit coupling a gap in r²SCAN+rVV10 is usually too narrow, so it needn't be nearer the real one than the gap without.", "r²SCAN+rVV10 can choose the wrong magnetic order, or give one to a crystal that really has none."], "caution": "The crystal's structure or ground state is in some doubt; see the notes after the results.", "values": {"is_altermagnet": false, "largest_spin_moment_within_a_sphere_μB": 7.01, "best_other_order_less_best_altermagnet_meV_per_magnetic_atom": -0.9}, "structure": {"cell": {"a": 4.31, "b": 16.76, "c": 11.647}, "sites": [["Cs", "4c", 0, 0.2619, 0.25], ["Gd", "4a", 0, 0, 0], ["Be", "4c", 0, 0.5412, 0.25], ["Te", "4c", 0, 0.9488, 0.25], ["Te", "8f", 0, 0.3787, 0.5723]], "relaxed_in": "r²SCAN+rVV10", "starting_structure": "a calculated one, made by putting other elements into a structure from the Materials Project or the Crystallography Open Database and relaxing it with the learned potential PET-OMat"}, "ground_state": {"method": "r²SCAN+rVV10", "program": "dft", "energy_above_hull_meV_per_atom": 29, "magnetic_order": "antiferromagnetic"}, "notes_on_the_results": {"notes": ["In the calculated order, spins are opposed in all of the Gd–Gd pairs at 4.31 Å and in all at 5.82 Å. The real crystal's pattern can be another.", "It isn't an altermagnet, since a translation takes one spin's atoms to the other's, which makes the two spins' bands the same at every k-point. Of the orders that were searched, the best altermagnet lies 0.9 meV per Gd higher. That compares the best order of each sort on the structure and k-points of the search's rougher runs, and so leaves out what each gains by relaxing.", "The remaining notes are on the crystal's structure and ground state.", "The ground state's band edges weren't searched for again with spin–orbit coupling, so its gap with that may be too wide."]}}